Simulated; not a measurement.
{"material": "amorphous SiO₂/largely crystalline HfO₂ with an oxide layer of 75% Rb and 25% Nb", "family": "dipole layers between amorphous silica and largely crystalline hafnia", "design": {"dopant": "Nb", "codopant": "Rb", "share": 75}, "added_cations_1e14_per_cm2": {"Nb": 1.81, "Rb": 5.44}, "method": "Learned potentials made this structure. NEP89 quenched the two films, and PET-MAD relaxed them, and then, with every mass set to 25 u, melted the middle of the stack at 5000 K, held it at 3200 K for 4.5 ps, cooled it to 1400 K in 9 ps and then to 100 K, and relaxed it. r²SCAN at 500 eV (PAW, Γ point, dipole correction) then relaxed it for up to 12 steps, towards 0.12 eV/Å. Atoms tagged 0 stayed where the potentials put them, and those tagged 2 moved as one body. The undoped stacks' and crystalline oxides' values were calculated beforehand in the DFT code, with the same PAW files. A threshold shift is the vacuum step of a blank, which is the same stack with a layer of HfO₂, less this stack's.", "check_against_measurements": "This method missed its check: for six elements, differences between mean shifts were 0.32 V off, where 0.25 was allowed and predicting no change gives 0.44. That supports a large change's direction, and not its size. The other quantities are unchecked. No measured shift was compared for Nb. No measured shift was compared for Rb.", "limits": "There is no silicon channel, gate metal or fixed charge, and the layer was put at the interface by hand. The potentials have no explicit long-range electrostatics. PET-MAD's energies favour large dipoles more than r²SCAN's do, so it probably exaggerates differences between layers. The slab's free faces can set its gap. The melt's height is fixed by an assumed volume for each oxide, which the added thickness mostly repeats.", "note": "This is one small glass. Its step scatters from glass to glass by 0.6 to 1.2 V, depending on the layer, so only the mean of many is a prediction. A state's shares are as the DFT code divides it among the atoms, and another division would give other shares.", "zero_of_the_shifts": "The blank only adds HfO₂ to HfO₂, which should shift nothing, yet its vacuum step lies 0.26 ± 0.05 V from that of the stack with no layer, for an unknown cause. So the zero of these shifts is unsure by about that much, and those from the blank were mostly more negative than the measured ones.", "threshold_shift_of_all_cells_V": {"mean": -1.664, "standard_error": 0.115, "cells": 126, "mean_from_the_stack_with_no_layer": -1.396}, "r2SCAN": {"vacuum_step_hafnia_less_silica_eV": -0.45, "slab_gap_eV": 3.517, "highest_filled_state_shares": {"Si": 0.04, "O": 0.93, "Hf": 0.0, "Rb": 0.03, "Nb": 0.0}, "lowest_empty_state_shares": {"Si": 0.01, "O": 0.28, "Hf": 0.01, "Rb": 0.0, "Nb": 0.69}, "threshold_shift_V": -0.171, "largest_force_left_eV_per_angstrom": 0.103, "dopants": {"Nb": {"effective_coordination_number": 4.31, "oxygen_bond_angstrom": 1.907, "share_of_its_oxygens_on_Si": 0.38, "share_of_its_oxygens_on_Hf": 0.25}, "Rb": {"effective_coordination_number": 6.29, "oxygen_bond_angstrom": 2.95, "share_of_its_oxygens_on_Si": 0.58, "share_of_its_oxygens_on_Hf": 0.42}}, "Si_O_Si_bridges": 45, "oxygens_on_one_Si": 7, "O_O_bonds": 0}, "structure_from_the_learned_potentials": {"cell_angstrom": [10.5, 10.5, 30.0], "elements": "Si O O Si Si O O O O Si O O O Si O Si O Si O O O O Si O Si Si Si Si O O Si O O O Si Si Si Si O O O O Si O O O Si O O O O O O O O Si O O O O O O O O O Si O Si O Si O Si O O O Hf O O Hf O Hf Hf Hf O O Hf Hf O Hf O O O Hf O Hf O O O O O Hf Hf O O Hf O Hf O O O O O O Hf Hf O O Hf O O O O O Hf O Hf O O O Hf O Hf O O O Hf Hf O O Hf O O O O Rb O O Rb Nb O Rb O O O Nb O O Rb Rb Rb", "tags": "0111101011101010110111000111001100110100100001010011111111011110001000012122112121212112222112111121222122111121111221221211222222122112121121211111111111111111", "positions_angstrom": [[6.169, 8.598, 8.681], [0.906, 10.252, 11.393], [9.588, 3.139, 9.97], [10.248, 9.798, 10.425], [7.808, 5.771, 12.303], [3.147, 6.063, 6.921], [2.19, 5.161, 11.748], [7.966, 6.501, 6.178], [5.378, 8.142, 10.001], [7.632, 7.465, 14.727], [1.588, 4.338, 14.352], [3.481, 0.656, 8.341], [6.6, 4.729, 12.858], [1.668, 5.991, 7.612], [6.801, 7.164, 11.998], [1.436, 3.488, 6.312], [2.426, 9.436, 13.276], [1.803, 0.298, 12.625], [7.749, 8.847, 8.872], [1.963, 4.541, 16.928], [5.025, 1.103, 10.369], [1.732, 7.633, 11.388], [9.06, 3.06, 6.658], [9.16, 4.525, 7.302], [2.323, 1.757, 8.529], [9.355, 4.544, 10.793], [5.093, 4.63, 12.301], [1.507, 6.198, 10.639], [2.502, 4.258, 5.299], [5.231, 5.897, 5.521], [9.132, 8.142, 9.268], [9.126, 10.413, 14.415], [0.892, 1.212, 9.05], [1.892, 6.64, 9.091], [5.359, 7.233, 11.33], [1.831, 3.383, 15.745], [6.396, 6.218, 6.665], [2.684, 7.978, 12.662], [6.425, 4.864, 7.602], [9.197, 1.808, 7.691], [6.829, 8.866, 14.387], [5.918, 7.503, 7.521], [6.14, 3.351, 7.025], [2.119, 2.193, 6.976], [5.834, 2.175, 8.095], [2.953, 2.683, 9.746], [3.899, 4.96, 5.949], [4.262, 7.935, 12.313], [10.445, 3.09, 5.718], [4.702, 3.563, 6.276], [2.34, 6.833, 13.791], [2.965, 1.232, 12.007], [0.091, 5.511, 10.41], [8.493, 6.639, 13.607], [4.854, 5.705, 11.097], [3.857, 2.082, 10.988], [4.718, 3.178, 11.751], [9.242, 0.585, 10.167], [7.493, 2.953, 6.143], [4.071, 4.908, 13.547], [8.006, 5.475, 10.614], [10.441, 9.108, 8.931], [9.14, 4.528, 12.405], [9.209, 6.753, 8.509], [0.376, 6.528, 6.691], [5.028, 0.92, 8.76], [0.953, 1.081, 13.7], [9.854, 1.72, 9.174], [5.696, 10.062, 8.26], [9.309, 6.097, 7.061], [1.32, 4.409, 7.672], [2.48, 5.233, 13.368], [7.41, 10.137, 22.883], [5.613, 5.845, 17.661], [2.156, 2.402, 24.649], [5.66, 3.773, 23.173], [6.992, 3.345, 18.876], [0.699, 5.919, 19.374], [3.912, 6.357, 24.276], [2.149, 8.393, 21.012], [2.16, 3.772, 23.176], [5.934, 9.845, 19.134], [9.159, 9.023, 23.176], [5.287, 1.08, 19.968], [5.663, 5.212, 24.7], [7.213, 2.236, 20.421], [0.314, 7.611, 20.5], [7.408, 7.611, 22.692], [0.412, 6.358, 24.276], [0.407, 7.61, 22.692], [9.16, 7.653, 24.649], [5.798, 8.845, 21.01], [9.193, 9.882, 18.785], [5.662, 10.462, 24.699], [2.162, 4.572, 18.912], [4.254, 8.797, 18.878], [9.272, 6.223, 20.882], [0.43, 3.391, 19.005], [2.157, 7.652, 24.651], [6.257, 10.038, 17.131], [2.159, 9.022, 23.177], [7.412, 6.358, 24.275], [3.905, 7.61, 22.693], [7.48, 8.301, 18.82], [0.41, 1.109, 24.274], [0.41, 10.136, 22.886], [0.587, 2.148, 20.572], [3.482, 6.004, 19.47], [2.301, 1.11, 20.404], [9.025, 5.385, 17.431], [0.406, 2.36, 22.69], [3.934, 3.448, 18.949], [0.036, 8.452, 18.732], [9.4, 4.82, 19.349], [7.49, 7.297, 20.671], [9.16, 10.461, 24.699], [3.903, 2.36, 22.69], [5.523, 4.882, 19.366], [0.412, 4.887, 22.886], [2.161, 10.461, 24.7], [2.173, 3.662, 21.006], [5.657, 2.403, 24.645], [5.621, 6.342, 20.807], [3.998, 7.653, 20.488], [2.163, 5.21, 24.701], [3.91, 1.109, 24.274], [9.157, 2.403, 24.645], [3.91, 4.886, 22.886], [5.658, 7.653, 24.647], [9.16, 3.774, 23.174], [7.663, 0.41, 19.705], [7.411, 1.11, 24.272], [3.909, 10.136, 22.886], [9.069, 3.271, 20.881], [5.628, 3.486, 21.098], [5.659, 9.024, 23.175], [3.831, 2.284, 20.615], [7.405, 2.362, 22.689], [7.487, 5.73, 19.362], [7.466, 6.614, 17.393], [9.161, 5.212, 24.699], [9.125, 8.79, 20.993], [7.411, 4.889, 22.884], [6.698, 6.364, 15.464], [0.578, 7.076, 16.295], [10.296, 0.692, 19.616], [8.462, 7.991, 16.068], [4.264, 7.735, 16.02], [0.058, 0.628, 15.398], [3.066, 2.432, 15.687], [5.417, 3.536, 15.905], [9.306, 8.505, 10.898], [6.855, 1.278, 14.985], [9.042, 0.263, 16.926], [7.491, 10.284, 15.651], [0.428, 2.495, 15.951], [1.129, 9.88, 16.018], [7.141, 10.418, 12.087], [2.911, 0.542, 17.669], [8.734, 3.876, 14.974]]}, "structure_after_r2SCAN": {"cell_angstrom": [10.5, 10.5, 30.0], "elements": "Si O O Si Si O O O O Si O O O Si O Si O Si O O O O Si O Si Si Si Si O O Si O O O Si Si Si Si O O O O Si O O O Si O O O O O O O O Si O O O O O O O O O Si O Si O Si O Si O O O Hf O O Hf O Hf Hf Hf O O Hf Hf O Hf O O O Hf O Hf O O O O O Hf Hf O O Hf O Hf O O O O O O Hf Hf O O Hf O O O O O Hf O Hf O O O Hf O Hf O O O Hf Hf O O Hf O O O O Rb O O Rb Nb O Rb O O O Nb O O Rb Rb Rb", "tags": "0111101011101010110111000111001100110100100001010011111111011110001000012122112121212112222112111121222122111121111221221211222222122112121121211111111111111111", "positions_angstrom": [[6.169, 8.598, 8.681], [0.945, 10.227, 11.342], [9.586, 3.142, 9.946], [10.262, 9.791, 10.404], [7.812, 5.744, 12.291], [3.147, 6.063, 6.921], [2.193, 5.144, 11.739], [7.966, 6.501, 6.178], [5.387, 8.132, 10.0], [7.644, 7.397, 14.718], [1.595, 4.292, 14.325], [3.481, 0.656, 8.341], [6.605, 4.693, 12.829], [1.668, 5.991, 7.612], [6.795, 7.134, 11.991], [1.436, 3.488, 6.312], [2.441, 9.421, 13.257], [1.798, 0.272, 12.609], [7.749, 8.847, 8.872], [1.99, 4.431, 16.896], [5.02, 1.094, 10.366], [1.722, 7.617, 11.39], [9.06, 3.06, 6.658], [9.16, 4.525, 7.302], [2.323, 1.757, 8.529], [9.365, 4.534, 10.788], [5.094, 4.614, 12.289], [1.51, 6.187, 10.64], [2.502, 4.258, 5.299], [5.231, 5.897, 5.521], [9.136, 8.148, 9.255], [9.117, 10.306, 14.394], [0.892, 1.212, 9.05], [1.892, 6.64, 9.091], [5.358, 7.206, 11.319], [1.824, 3.296, 15.7], [6.396, 6.218, 6.665], [2.681, 7.956, 12.659], [6.425, 4.864, 7.602], [9.197, 1.808, 7.691], [6.815, 8.784, 14.393], [5.918, 7.503, 7.521], [6.14, 3.351, 7.025], [2.119, 2.193, 6.976], [5.834, 2.175, 8.095], [2.961, 2.685, 9.738], [3.899, 4.96, 5.949], [4.254, 7.898, 12.295], [10.445, 3.09, 5.718], [4.702, 3.563, 6.276], [2.339, 6.807, 13.786], [2.953, 1.225, 12.0], [0.102, 5.496, 10.395], [8.514, 6.618, 13.572], [4.858, 5.678, 11.07], [3.851, 2.07, 10.989], [4.713, 3.16, 11.75], [9.252, 0.579, 10.165], [7.493, 2.953, 6.143], [4.078, 4.9, 13.535], [8.022, 5.467, 10.603], [10.435, 9.117, 8.902], [9.141, 4.492, 12.391], [9.209, 6.753, 8.509], [0.376, 6.528, 6.691], [5.028, 0.92, 8.76], [0.894, 1.026, 13.655], [9.854, 1.72, 9.174], [5.696, 10.062, 8.26], [9.309, 6.097, 7.061], [1.32, 4.409, 7.672], [2.484, 5.208, 13.361], [7.43, 10.02, 22.844], [5.637, 5.746, 17.63], [2.176, 2.285, 24.61], [5.681, 3.656, 23.134], [7.014, 3.229, 18.838], [0.73, 5.813, 19.349], [3.932, 6.24, 24.237], [2.17, 8.282, 20.971], [2.18, 3.655, 23.136], [5.947, 9.744, 19.106], [9.18, 8.906, 23.137], [5.301, 0.974, 19.934], [5.683, 5.094, 24.66], [7.231, 2.131, 20.382], [0.337, 7.505, 20.455], [7.429, 7.494, 22.653], [0.432, 6.241, 24.237], [0.427, 7.493, 22.652], [9.18, 7.536, 24.61], [5.818, 8.74, 20.968], [9.21, 9.776, 18.759], [5.682, 10.345, 24.66], [2.186, 4.463, 18.885], [4.272, 8.684, 18.835], [9.291, 6.124, 20.844], [0.454, 3.286, 18.972], [2.177, 7.535, 24.612], [6.253, 9.956, 17.103], [2.179, 8.905, 23.138], [7.432, 6.241, 24.236], [3.925, 7.493, 22.654], [7.491, 8.199, 18.78], [0.43, 0.992, 24.234], [0.43, 10.019, 22.846], [0.606, 2.04, 20.534], [3.513, 5.89, 19.446], [2.319, 1.019, 20.344], [9.05, 5.288, 17.403], [0.426, 2.243, 22.65], [3.96, 3.34, 18.904], [0.053, 8.344, 18.688], [9.424, 4.716, 19.325], [7.507, 7.194, 20.635], [9.18, 10.344, 24.66], [3.924, 2.243, 22.651], [5.537, 4.783, 19.337], [0.432, 4.77, 22.847], [2.181, 10.344, 24.661], [2.196, 3.556, 20.961], [5.678, 2.286, 24.606], [5.643, 6.243, 20.772], [4.017, 7.548, 20.451], [2.183, 5.093, 24.662], [3.931, 0.992, 24.235], [9.177, 2.286, 24.606], [3.93, 4.77, 22.847], [5.678, 7.536, 24.608], [9.18, 3.657, 23.134], [7.675, 0.308, 19.663], [7.431, 0.993, 24.233], [3.93, 10.019, 22.847], [9.085, 3.174, 20.845], [5.647, 3.386, 21.055], [5.68, 8.907, 23.136], [3.853, 2.182, 20.575], [7.426, 2.245, 22.65], [7.507, 5.624, 19.332], [7.489, 6.509, 17.374], [9.181, 5.095, 24.66], [9.143, 8.687, 20.939], [7.431, 4.772, 22.844], [6.734, 6.265, 15.432], [0.598, 6.993, 16.261], [10.31, 0.592, 19.574], [8.473, 7.909, 16.061], [4.296, 7.661, 16.021], [0.043, 0.548, 15.375], [3.042, 2.323, 15.597], [5.383, 3.411, 15.917], [9.329, 8.493, 10.88], [6.863, 1.213, 14.955], [9.046, 0.186, 16.902], [7.488, 10.219, 15.635], [0.412, 2.43, 15.906], [1.137, 9.805, 15.953], [7.15, 10.35, 12.106], [2.926, 0.439, 17.612], [8.698, 3.772, 14.947]]}, "run_times": ["melt and quench of 2 cells with the learned potential PET-MAD, 64 runs (160 atoms): 2,134 to 6,205 s each on 4 vCPUs (AMD EPYC, Intel Xeon).", "r²SCAN relaxation, 126 runs (160 atoms): 122 to 906 s each on 16 vCPUs (AMD EPYC, Intel Xeon).", "HSE06 single point, 4 runs (160 atoms): 405 to 897 s each on 16 vCPUs (AMD EPYC, Intel Xeon)."]}